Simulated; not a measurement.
{"material": "amorphous Si₃N₄", "defect": "Ti in place of Si", "method": "These results are calculated by density functional theory, in the hybrid HSE06 unless a key names another functional. The film is modelled by 6 periodic cells, with no surface, which were chosen from 32 for a low energy, a wide gap and few dangling bonds. First learned NEP potentials quenched them from the melt at about 20 K/ps and a chosen density, with springs against gas molecules, and the learned PET-MAD-S 1.6 annealed those. r²SCAN then aged each by keeping whichever of over 100 local disturbances lowered it, and r²SCAN+rVV10 relaxed it to zero stress. Plain r²SCAN then relaxed its atoms once more. Each site is a random Si atom of a cell. The film only relaxes about the defect, and isn't melted or annealed with it, so an impurity that was there during growth may be bonded otherwise. Our plane-wave PAW DFT code relaxed each charge at fixed volume and spin, first in r²SCAN (500 eV) from distorted starts and from the neighbouring charges' structures, and then in HSE06 (450 eV) from the best of those, at Γ. Spin–orbit coupling and zero-point motion are left out. Charged cells have Kumagai and Oba's correction, and vertical levels that of Gake et al., both in our own code, with the film's dielectric constants from perturbation theory in r²SCAN, at Γ in one to three of its cells.", "known_error": "In our tests, mostly on vacancies, H and main-group guests in oxides and nitrides, a site's thermodynamic level in HSE06 moved by 0.05 eV in VASP at the same structures (root mean square), by 0.2 in a cell four times as large, and by 0.2 with 60% more starts, which moved a mean of six sites by 0.1. Most hardly moved, and a few by 1 eV or more. Those starts moved HSE06's vertical levels by 0.4 eV, and formation energies in both HSE06 and r²SCAN by 0.2, apart from two sites in Si₃N₄. Where we compared them, HSE06's gaps of such cells lay from about 1.5 eV under measured ones (SiO₂ and AlN) to about 1 over (Nb₂O₅), so whether a level near an edge is in a real film's gap isn't settled.", "check_against_measurements": "We found no measured level of an identified defect in an amorphous nitride. In HSE06, eleven vertical levels in amorphous oxides were 0.9 eV from measured absorption, photoemission and detrapping energies (root mean square), which misses our bar of 0.6, though an absorption also has the attraction that these leave out. The error in a change was 1.2 eV, against 2.1 for predicting none. HSE06's thermodynamic levels in two silicate glasses failed against redox potentials in melts: under 80% of pairs were in order, and changes were worse than predicting none. A melt compensates each charge and these cells don't, and the errors follow the defect's charge, by about 1 eV for each unit.", "warnings": [], "definitions": "A level is the Fermi level at which two relaxed charges are equal in energy, whatever barrier lies between them. A vertical level keeps the atoms of its first charge, and has no attraction between electron and hole. Each method's edges are its own highest filled and lowest empty levels of the same cell with nothing added. They can be tail states, and they and the film's own traps can lie on the miscoordinated atoms that a fast quench leaves. U is the level at which a charge gains an electron less that at which it loses one. It is given only at sites where every carrier is on or beside the defect, and the spin on the Ti changes in both steps with no bond between anions made or broken, so its mean needn't be the difference of the mean levels. A carrier counts as spread if under about half of it lies in a sphere of 15 atoms' volume. So small a cell can't hold a shallow, hydrogen-like state. A state with no unpaired electron is spin-restricted. Each method has its own state of each charge, which is the lowest that it found, except that one with a spread carrier has to be 0.7 eV lower to count, and one with a carrier trapped elsewhere 0.5 eV. Charges that weren't tried can be lower, as the film itself can trap further carriers. A bond is any contact within 0.45 Å of the covalent radii's sum that no third atom bridges at over 80°. Formation energies have the Fermi level at the method's own valence edge, and exchange atoms with ω-Ti and Si. They leave out what the glass itself gained, where undoing the defect shows a gain. If the Ti held all the change, its formal valence would be the charge plus 4. An atom's spin or share is that in its Voronoi cell.", "charges_tried": ["+1", "0", "−1", "−2"], "site": "1 of 6", "place_angstrom": [0.2, 1.76, 3.68], "bonds_of_the_Si_that_was_there_in_r2scan": "N at 1.74, N at 1.76, N at 1.78, N at 1.86 Å", "the_host_cells_atoms_by_number_of_bonds_in_r2scan": {"N": {"2": 2, "3": 59, "4": 3}, "Si": {"4": 47, "5": 1}}, "structure_before_relaxing_made_from_the_r2scan_host": {"lattice_angstrom": [[10.575, -0.064, 0.261], [-0.064, 10.598, 0.263], [0.263, 0.264, 11.013]], "positions_angstrom": {"N1": [5.86, 10.84, 11.1], "N2": [1.04, 10.21, 10.11], "N3": [1.37, 6.85, 0.72], "N4": [6.43, 2.37, 1.78], "N5": [6.8, 9.66, 8.43], "N6": [8.39, 6.2, 10.45], "N7": [9.11, 1.7, 3.11], "N8": [3.41, 5.21, 10.64], "N9": [2.42, 2.71, 6.55], "N10": [6.67, 8.37, 11.04], "N11": [2.14, 8.82, 8.37], "N12": [4.31, 4.57, 7.54], "N13": [10.57, 7.93, 3.21], "N14": [2.46, 6.14, 8.75], "N15": [5.8, 4.85, 0.33], "N16": [7.61, 4.13, 3.67], "N17": [10.26, 10.36, 1.89], "N18": [6.0, 1.8, 7.98], "N19": [4.03, 0.7, 6.29], "N20": [7.78, 2.88, 6.27], "N21": [1.61, 2.52, 3.01], "N22": [7.38, 2.46, 10.07], "N23": [0.66, 5.0, 5.82], "N24": [8.38, 9.47, 3.97], "N25": [6.26, 0.21, 5.34], "N26": [8.85, 6.24, 7.53], "N27": [10.48, 2.3, 5.57], "N28": [8.78, 1.52, 8.12], "N29": [8.35, 6.68, 4.36], "N30": [3.2, 0.76, 8.81], "N31": [2.04, 1.33, 0.42], "N32": [7.31, 10.53, 1.84], "N33": [10.16, 8.44, 5.83], "N34": [1.06, 0.19, 6.83], "N35": [1.49, 5.61, 3.24], "N36": [4.04, 6.52, 1.69], "N37": [0.43, 5.0, 10.42], "N38": [5.37, 7.15, 4.33], "N39": [10.44, 2.09, 10.45], "N40": [3.53, 3.65, 1.97], "N41": [6.86, 6.54, 2.11], "N42": [10.54, 3.8, 8.13], "N43": [7.3, 8.27, 6.18], "N44": [0.49, 6.99, 7.58], "N45": [6.46, 5.39, 5.93], "N46": [9.54, 5.72, 2.01], "N47": [3.12, 4.54, 4.73], "N48": [3.68, 8.89, 10.78], "N49": [2.29, 3.32, 9.22], "N50": [8.63, 10.54, 10.34], "N51": [7.07, 4.43, 8.45], "N52": [9.64, 9.11, 8.41], "N53": [4.94, 8.86, 2.1], "N54": [4.69, 2.59, 10.42], "N55": [8.99, 0.14, 5.95], "N56": [4.15, 0.78, 2.23], "N57": [5.3, 2.98, 5.49], "N58": [2.66, 7.0, 5.89], "N59": [3.76, 9.32, 4.57], "N60": [6.28, 6.78, 8.38], "N61": [2.3, 9.06, 2.24], "N62": [4.75, 8.52, 6.75], "N63": [8.3, 3.71, 0.99], "N64": [0.56, 10.64, 4.13], "Si65": [5.8, 1.62, 9.67], "Si66": [0.72, 9.53, 2.73], "Si67": [7.63, 9.87, 5.49], "Si68": [2.42, 4.09, 3.21], "Si69": [3.72, 9.75, 2.94], "Si70": [4.95, 8.96, 0.35], "Si71": [2.12, 7.3, 7.59], "Si72": [2.7, 9.78, 9.67], "Si73": [0.77, 0.85, 11.01], "Si74": [4.17, 4.9, 0.93], "Si75": [7.39, 2.81, 8.03], "Si76": [10.58, 10.13, 5.98], "Si77": [6.89, 6.89, 5.23], "Si78": [8.92, 1.62, 9.87], "Si79": [9.34, 8.07, 4.35], "Si80": [0.84, 3.38, 6.35], "Si81": [9.26, 5.02, 0.46], "Si82": [5.87, 5.29, 7.54], "Si83": [10.4, 5.42, 7.49], "Si84": [5.35, 7.23, 2.63], "Si85": [7.79, 5.95, 8.82], "Si86": [7.97, 2.89, 2.5], "Si87": [0.63, 3.56, 9.45], "Si88": [6.81, 3.87, 5.22], "Si89": [6.26, 8.34, 7.6], "Si90": [1.91, 5.74, 4.95], "Si91": [9.7, 7.76, 7.34], "Si92": [5.56, 1.5, 6.33], "Si93": [8.32, 10.19, 8.65], "Si94": [6.71, 3.36, 0.37], "Si95": [8.81, 0.06, 2.5], "Si96": [3.34, 4.7, 8.97], "Si97": [7.46, 9.94, 11.36], "Si98": [8.1, 5.7, 3.0], "Si99": [3.16, 2.06, 9.98], "Si100": [0.45, 6.52, 2.19], "Si101": [6.74, 6.39, 0.4], "Si102": [1.89, 6.0, 10.43], "Si103": [9.05, 1.78, 6.37], "Si104": [2.88, 2.01, 1.82], "Si105": [3.81, 3.69, 6.05], "Si106": [4.66, 10.0, 5.84], "Si107": [2.61, 1.06, 7.12], "Si108": [0.65, 9.73, 8.48], "Si109": [2.79, 7.73, 1.17], "Si110": [4.08, 7.78, 5.33], "Si111": [5.81, 0.81, 1.54], "Ti112": [0.2, 1.76, 3.68]}}, "gap_in_hse06_ev": 4.44, "gap_in_r2scan_ev": 3.48, "levels": [{"charges": "+1/0", "above_valence_edge_in_hse06_ev": 0.34, "below_conduction_edge_in_hse06_ev": 4.09, "above_valence_edge_in_r2scan_ev": -0.11, "notes_on_hse06": ["Here a carrier lies mainly on the film's atoms beyond the defect's first neighbours at charge +1, in a trap that the film has anyway or that the defect made."]}, {"charges": "0/−1", "above_valence_edge_in_hse06_ev": 2.61, "below_conduction_edge_in_hse06_ev": 1.82, "above_valence_edge_in_r2scan_ev": 2.27}, {"charges": "−1/−2", "above_valence_edge_in_hse06_ev": 3.32, "below_conduction_edge_in_hse06_ev": 1.11, "above_valence_edge_in_r2scan_ev": 2.28, "notes_on_hse06": ["Here a carrier lies mainly on the film's atoms beyond the defect's first neighbours at charge −2, in a trap that the film has anyway or that the defect made."]}], "vertical_levels": [{"from_charge": "0", "to_charge": "−1", "above_valence_edge_in_hse06_ev": 3.4, "below_conduction_edge_in_hse06_ev": 1.03}, {"from_charge": "−1", "to_charge": "0", "above_valence_edge_in_hse06_ev": 1.84, "below_conduction_edge_in_hse06_ev": 2.6}, {"from_charge": "−1", "to_charge": "−2", "above_valence_edge_in_hse06_ev": 5.14, "below_conduction_edge_in_hse06_ev": -0.7, "notes_on_hse06": ["Here it lies within the conduction band."]}], "states_in_hse06": [{"charge": "+1", "unpaired_electrons": 1, "carriers": "some trapped elsewhere in the film", "lowest_of_the_charges_tried_at_fermi_levels": "below 0.34 eV", "formation_energy_in_r2scan_ev": -0.93, "correction_included_in_hse06_ev": 0.31, "bonds_of_the_added_Ti": "N at 1.88, N at 1.91, N at 1.92, N at 2.03 Å", "atoms_with_most_spin": [{"atom": "N14", "spin": 0.44, "from_the_added_atom_angstrom": 7.2, "bonds": "Si at 1.75, Si at 1.76, Si at 1.78 Å"}, {"atom": "N8", "spin": 0.4, "from_the_added_atom_angstrom": 6.0, "bonds": "Si at 1.71, Si at 1.75, Si at 1.76 Å"}], "unpaired_electrons_tried_in_either_method": [1], "starts": {"HSE06": 3, "r²SCAN": 14}, "largest_force_ev_per_angstrom": 0.032, "relaxed_positions_of_atoms_that_moved_over_0.15_angstrom": {"N7": [8.88, 1.69, 3.08], "N64": [0.65, 10.53, 4.2]}}, {"charge": "0", "unpaired_electrons": 0, "lowest_of_the_charges_tried_at_fermi_levels": "above 0.34 eV and below 2.61 eV", "formation_energy_in_r2scan_ev": -1.05, "bonds_of_the_added_Ti": "N at 1.87, N at 1.91, N at 1.92, N at 2.03 Å", "unpaired_electrons_tried_in_either_method": [0], "starts": {"HSE06": 1, "r²SCAN": 7}, "largest_force_ev_per_angstrom": 0.009, "relaxed_positions_of_atoms_that_moved_over_0.15_angstrom": {"N7": [8.89, 1.69, 3.07], "N64": [0.65, 10.53, 4.19]}}, {"charge": "−1", "unpaired_electrons": 1, "carriers": "on or beside the defect", "lowest_of_the_charges_tried_at_fermi_levels": "above 2.61 eV and below 3.32 eV", "formation_energy_in_r2scan_ev": 1.22, "correction_included_in_hse06_ev": 0.13, "bonds_of_the_added_Ti": "N at 1.95, N at 2.01, N at 2.02, N at 2.07 Å", "atoms_with_most_spin": [{"atom": "Ti112", "spin": 0.88}], "unpaired_electrons_tried_in_either_method": [1], "starts": {"HSE06": 1, "r²SCAN": 8}, "largest_force_ev_per_angstrom": 0.008, "relaxed_positions_of_atoms_that_moved_over_0.15_angstrom": {"N4": [6.33, 2.38, 1.66], "N7": [8.78, 1.68, 3.07], "N21": [1.84, 2.54, 3.01], "N40": [3.67, 3.7, 1.96], "N64": [0.71, 10.47, 4.2], "Si86": [7.8, 2.89, 2.45]}}, {"charge": "−2", "unpaired_electrons": 2, "carriers": "some trapped elsewhere in the film", "lowest_of_the_charges_tried_at_fermi_levels": "above 3.32 eV", "formation_energy_in_r2scan_ev": 3.5, "correction_included_in_hse06_ev": 0.54, "bonds_of_the_added_Ti": "N at 1.96, N at 2.01, N at 2.02, N at 2.07, N at 2.75 Å", "atoms_with_most_spin": [{"atom": "Ti112", "spin": 0.88}, {"atom": "Si97", "spin": 0.65, "from_the_added_atom_angstrom": 5.5, "bonds": "N at 1.71, N at 1.76, N at 1.80 Å"}], "other_minima": [{"uncorrected_energy_over_this_in_hse06_ev": 0.06, "unpaired_electrons": 0}, {"uncorrected_energy_over_this_in_hse06_ev": 0.98, "unpaired_electrons": 2, "carriers": "on or beside the defect"}, {"uncorrected_energy_over_this_in_hse06_ev": 1.26, "unpaired_electrons": 0, "carriers": "on or beside the defect"}], "unpaired_electrons_tried_in_either_method": [0, 2], "starts": {"HSE06": 4, "r²SCAN": 22}, "largest_force_ev_per_angstrom": 0.016, "relaxed_positions_of_atoms_that_moved_over_0.15_angstrom": {"N1": [5.61, 11.0, 11.06], "N4": [6.33, 2.37, 1.63], "N7": [8.77, 1.69, 3.07], "N17": [10.3, 10.49, 2.01], "N21": [1.81, 2.55, 3.01], "N27": [10.47, 2.31, 5.73], "N40": [3.68, 3.7, 1.98], "N54": [4.63, 2.82, 10.17], "N64": [0.74, 10.46, 4.21], "Si70": [5.04, 9.08, 0.29], "Si86": [7.78, 2.89, 2.45], "Si97": [7.95, 9.5, 11.61]}}]}